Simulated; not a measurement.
{"formula": "KRuAsO6", "space_group": "P312", "property": "refractive index and optical absorption", "method": {"name": "r²SCAN by independent particles, moved to HSE06's gap, without excitons, local fields, phonons or spin–orbit coupling", "program": "dft"}, "notes": ["The onsets share the error of HSE06's gap. In our tests on 13 compounds of Ru, Rh or Os without moments, to which it gave under 2.3 eV, HSE06's gap was always wider than the measured one, by 0.35 eV on average.", "Coordinates of k are in the reciprocal axes of the conventional cell."], "caution": "Some of these results are doubtful; see the notes after them.", "values": {"refractive_index_at_long_wavelengths": 2.43, "electronic_permittivity": 5.91, "refractive_index_at_589_nm": 2.51, "refractive_index_at_589_nm_by_polarisation": {"across c": 2.75, "along c": 2.15}, "birefringence_at_long_wavelengths": 0.568, "birefringence_at_589_nm": 0.598, "abbe_number": null, "onset_of_direct_absorption_at_1_per_μm_eV": 1.62, "onset_above_band_gap_eV": 0.01, "onset_of_direct_absorption_at_10_per_μm_eV": 1.7, "direct_absorption_at_589_nm_per_μm": 23, "efficiency_of_an_ideal_solar_cell_0.5_μm_thick_by_direct_absorption_percent": 26.0}, "structure": {"cell": {"a": 5.06, "c": 5.861}, "sites": [["K", "1a", 0, 0, 0], ["Ru", "1d", "1/3", "2/3", 0.5], ["As", "1f", "2/3", "1/3", 0.5], ["O", "6l", 0.4208, 0.0077, 0.6864]], "relaxed_in": "r²SCAN", "starting_structure": "a calculated one from the Alexandria database"}, "ground_state": {"method": "r²SCAN", "program": "dft", "energy_above_hull_meV_per_atom": 68, "magnetic_order": "none"}, "notes_on_the_results": {"notes": ["The shift to HSE06's gap, of 1.27 eV, is probably set by d or f levels. It would then be false for the other transitions, and this spectrum far from the real one.", "Every transition is moved up by 1.27 eV, which makes the least direct gap 1.62 eV, as in HSE06. That is also its band gap, to within 0.02 eV.", "The transition across r²SCAN's least direct gap, at a point near k = (0.34, 0.33, 0.28), is weak: its Kane energy 2|p|²/m is 0.06 eV, as a mean over polarisations (0.09 across c and 0.00 along c). No transition at that point up to 3.0 eV higher has a mean Kane energy of 1 eV. But absorption is strong just above that gap, so the transition across the least direct gap doesn't describe the edge.", "Some polarisation reaches 1 per μm at 1.62 eV, but from 2.69 to 3.21 eV none does, and only at 3.33 eV do they all. By axis, it is first reached at 1.62 eV across c and 3.33 eV along c. In between, the strongest absorption falls back to 0.00 per μm, at 2.83 eV.", "Up to 9 eV, the mean ε₂, smoothed by 0.1 eV, has 7 peaks, of which the lowest in energy and the most prominent are 5.7 at 1.9 eV, 5.9 at 3.6 eV, 3.5 at 5.4 eV and 5.0 at 7.3 eV.", "Light of 589 nm lies above the direct gap, so the index there is the real part of a complex one, which we haven't tested and which can change fast with the wavelength. The mean index doesn't rise from 656 nm to 486, where it is 2.80 and 1.41, so it has no Abbe number.", "Sunlight (AM1.5G) offers 25.4 mA/cm² above the band gap of 1.60 eV, of which a film 500 nm thick on a mirror, with no reflection at its front, absorbs 21.7. With only the radiative loss of a perfect absorber with that gap, a film's efficiency would be 26.0%. That is as uncertain as the absorption near the edge.", "The shift exceeds the gap that it corrects, so the strength of the absorption near the edge is uncertain.", "Spin–orbit coupling, which is left out, narrows the band gap by 0.07 eV, and may move the onsets by as much.", "A weaker band lies below the main absorption, and the onset at 1 per μm may be either's.", "The remaining notes are on the crystal's structure and ground state.", "Started from a learned potential's guess instead, DFT relaxes the crystal into another form, with space group C2 and 14.46 Å³ per atom, which is 15 meV per atom lower, and which the energy above the hull doesn't count.", "In r²SCAN, a gap as narrow as this crystal's is often half the real one, or less."], "on_the_method": {"known_error": "In our test on pyrite, in which so large a shift was set by d levels, this method put the edge of absorption over 1 eV too high."}}, "run_times": {"this_property": ["HSE06 single point with band energies (9 atoms, 135 k-points, bands at 4 k-points): 41 s on 16 vCPUs (Intel Xeon).", "r²SCAN single point with independent-particle optics (9 atoms, 294 k-points, 72 bands, k·p interpolation between the k-points): 42 s on 4 vCPUs (Intel Xeon).", "r²SCAN single point with independent-particle optics (9 atoms, 294 k-points, 1 k-point for the optics, 17 empty bands): 21 s on 4 vCPUs (Intel Xeon).", "Together these used 15 vCPU-minutes."]}}